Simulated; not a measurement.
{"formula": "Si", "space_group": "Cmcm", "property": "surface energy and band edges", "of": {"face": "(0 0 1)", "termination": "Si, with Si at 0.85 Å and Si at 1.30 Å beneath it as cut"}, "method": {"name": "r²SCAN on a slab, with HSE06 for the band edges that are marked so", "program": "dft", "known_error": "In our tests on ten faces, ionisation energies were on average 0.4 eV off in HSE06 and 0.8 in r²SCAN, and up to 1.1 and 1.7 too low (MgO), and seven faces' affinities 0.3 and 0.4 eV off on average, and up to 0.9 and 1.2; the surface energy is untested."}, "notes": ["The band edges given are the crystal's own.", "Broken Si–Si bonds may be left dangling, and a face that rebonds can have a far lower energy and other band edges.", "The surface stress is rough: in our test on one face of a metal, it went from 0.8 to 1.9 N/m with the mesh and the thickness.", "The cut breaks 4.9 Si–Si (2.35 Å) bonds per nm², for the two new faces together.", "The slab is bare and stoichiometric. A learned potential (PET-OMat) chose its cut and starting positions, from which r²SCAN relaxed it, with its middle held. A reconstruction may have been missed."], "caution": "Some of these results are doubtful; see the notes after them.", "values": {"surface_energy_J_per_m2": 1.11, "ionisation_energy_eV": 4.76, "electron_affinity_eV": 4.06, "ionisation_energy_hse06_eV": 4.92, "electron_affinity_hse06_eV": 3.89, "work_function_eV": 4.68, "gap_at_face_eV": 0.0, "tensile_surface_stress_averaged_over_directions_N_per_m": -0.4, "outer_atoms_move_out_from_slab_middle_A": {"Si": -0.1}}, "measured": ["Measured on Si (diamond, Fd-3m): electron affinity 4.01 eV (300 K).", "Measured on Si (Fd-3m): electron affinity 4.05 eV (bulk).", "Measured on Si (diamond, Fd-3m): electron affinity 4.05 eV (300 K).", "Measured on Si (Fd-3m): ionisation energy 5.3 eV (single crystal, (001) face, clean 2x1 reconstructed surface, photoemission yield spectroscopy).", "Measured on Si (diamond, Fd-3m): ionisation energy 5.27 eV ((001) face, synchrotron photoemission).", "Measured on Si (Fd-3m): surface energy 1.23 J/m² ({111} implied).", "Measured on Si (Fd-3m): surface energy 1.24 J/m².", "Measured on Si (Fd-3m): work function 4.82 eV (single crystal, (001) face, clean 2x1 reconstructed surface, UPS).", "Measured on Si (Fd-3m): work function 4.8 eV (single crystal, (001) face, clean 2x1 reconstructed surface, doping below 1e18 cm-3, photoemission yield spectroscopy).", "Measured on Si (Fd-3m): work function 4.85 eV (single crystal, (001) face, 2x1 reconstructed clean surface)."], "structure": {"cell": {"a": 3.83, "b": 10.719, "c": 12.685}, "sites": [["Si", "8f", 0, 0.0287, 0.0906], ["Si", "8f", 0, 0.2427, 0.0549], ["Si", "8f", 0, 0.4287, 0.1573]], "relaxed_in": "r²SCAN", "starting_structure": "a calculated one from the Materials Project", "slab": {"atoms": 24, "thickness_A": 25.4, "surface_cell": {"a": 3.83, "b": 5.69, "gamma": 70.3}}}, "ground_state": {"method": "r²SCAN", "program": "dft", "energy_above_hull_meV_per_atom": 110, "magnetic_order": "none"}, "notes_on_the_results": {"notes": ["The face has states of its own at the Fermi level. Moments or a larger reconstruction could open a gap and lower the energy.", "HSE06 was run on a mesh that is coarse for a slab with no gap, so its band edges are less sure.", "The remaining notes are on the crystal's structure and ground state.", "Another structure of this formula, a measured one (COD 4104917) in space group Fd-3m, lies 110 meV per atom below the crystal.", "At its size, the gap in r²SCAN is typically 20 to 40% too narrow, by our tests, and can be under half the real one."]}, "run_times": {"this_property": ["The learned potential PET-OMat, first guess at the structure, which DFT may not use (12 atoms): 7 s on 4 vCPUs (AMD EPYC).", "The learned potential PET-OMat, screening and relaxations of candidate slabs, 3 runs (at most 128 atoms): from 75 s (1 face) to 8.8 min (14 faces) on 16 vCPUs (AMD EPYC), summing to 12 min.", "r²SCAN relaxation in a fixed cell, 12 runs (cell with vacuum): from 7 s (12 atoms, 36 k-points, 4 steps) to 2.1 min (72 atoms, 15 k-points, 11 steps) on 16 vCPUs (AMD EPYC), summing to 6.3 min.", "r²SCAN single point, 19 runs: from 8 s (24 atoms, 84 k-points) to 91 s (72 atoms, 40 k-points, cell with vacuum) on 16 vCPUs (AMD EPYC), summing to 9.9 min.", "r²SCAN single point, 3 runs: from 11 s (12 atoms, 36 k-points, cell with vacuum) to 19 s (24 atoms, 12 k-points, cell with vacuum) on 4 vCPUs (AMD EPYC), summing to 45 s.", "HSE06 single point with band energies (12 atoms, 96 k-points, bands at 2 k-points): 21 s on 16 vCPUs (AMD EPYC).", "r²SCAN single point with band energies (12 atoms, 96 k-points, bands at 1 k-point): 7 s on 4 vCPUs (AMD EPYC).", "r²SCAN single point with band energies (72 atoms, 40 k-points, bands at 14 k-points, cell with vacuum): 93 s on 16 vCPUs (AMD EPYC).", "HSE06 single point, 4 runs (cell with vacuum): from 2.1 min (12 atoms, 36 k-points) to 16 min (36 atoms, 12 k-points) on 16 vCPUs (AMD EPYC), summing to 29 min.", "Together these used 16 vCPU-hours.", "These runs were for 4 cuts of its faces together."]}}